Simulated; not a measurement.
{"formula": "Cu2NiTeO6", "space_group": "I2_12_12_1", "property": "orbital make-up of the electronic states", "method": {"name": "r²SCAN+U (U = 3 eV on Cu and 2.4 eV on Ni), with Löwdin's projections of the states", "program": "our DFT code", "known_error": "In our tests on eleven compounds of Cr to Ni, VASP's U, which acts on other orbitals than our DFT code's, gave the d states 1 to 9 points more of the valence edge, in one made the lowest empty state another band's, and moved the d states' centre up by up to 0.4 eV and the anion's p down by up to 0.6 in the five where those were compared, while another choice of orbitals often changes a share by 10 to 60% of itself."}, "notes": ["Our DFT code projects the states on free atoms' orbitals, made orthogonal by Löwdin's method, and our own script averages over energy, so counts and shares are approximate.", "A shell's centre is the mean energy of the middle 80% of its filled states, over all its element's atoms, and its marks are the means around their 10% and 90% points. Its count includes its share of the bonds, so a formally empty shell has one too.", "What a shell has below the lowest energy that is counted, as in the 2s bands of N, O and F, is left out, so its count can be short.", "Energies are from the valence-band top, and states are counted down to −12 eV, or −17 for Te 5s. A shell may have gaps between its marks, so its centre is a mean and needn't be a level. Weight in a distant band can pull a mark far out, and the centre too.", "The U lowers the filled states of the shell that it acts on and raises the empty ones, so these figures depend on its size.", "The shares of the highest filled and the lowest empty state are means over any states that are degenerate with them. Those within 0.3 eV can differ, since a flatter band nearby can outweigh that state.", "The rest of the states lies in shells that aren't named, such as most elements' outer s, or in no orbital, as between the atoms. Most metals' empty p shells aren't projected on, so their neighbours' counts and shares take in part of that weight.", "These states are calculated without spin–orbit coupling, which would split Te 5p.", "The remaining notes are on the crystal's structure and ground state.", "In our tests on ten oxides and oxychlorides of divalent Cu, the gap in r²SCAN with a U missed measured ones by 0.4 eV on average, and was from 1.0 too narrow to 0.4 too wide.", "r²SCAN+U can choose the wrong magnetic order, or give one to a crystal that really has none.", "Where Cu is beyond divalent, the gap and the moments can be false: r²SCAN with a U gave both to LaCuO₃, whose films are paramagnetic metals (Wang et al., arXiv:2504.07369, 2025)."], "caution": "The crystal's structure or ground state is in some doubt; see the notes after the results.", "structure": {"cell": {"a": 9.522, "b": 9.534, "c": 9.596}, "sites": [["Cu", "4a", 0.0301, 0, 0.25], ["Cu", "4b", 0.25, 0.4704, 0], ["Cu", "4c", 0, 0.25, 0.0284], ["Cu", "4c", 0, 0.25, 0.5303], ["Ni", "4a", 0.5392, 0, 0.25], ["Ni", "4b", 0.25, 0.9589, 0], ["Te", "8d", 0.2481, 0.2491, 0.2507], ["O", "8d", 0.1043, 0.3684, 0.1693], ["O", "8d", 0.1083, 0.128, 0.6663], ["O", "8d", 0.1253, 0.3315, 0.8893], ["O", "8d", 0.1275, 0.1758, 0.3937], ["O", "8d", 0.1747, 0.104, 0.1325], ["O", "8d", 0.1779, 0.395, 0.6312]], "relaxed_in": "r²SCAN+U (U = 3 eV on Cu and 2.4 eV on Ni)", "starting_structure": "a calculated one from the Materials Project"}, "values": {"filled_shells": {"Cu 3d": {"electrons_per_atom": 9.2, "centre_eV": -3.47, "lower_mark_eV": -5.7, "upper_mark_eV": -1.5}, "Ni 3d": {"electrons_per_atom": 8.2, "centre_eV": -2.77, "lower_mark_eV": -5.2, "upper_mark_eV": -0.9}, "Te 5s": {"electrons_per_atom": 0.7, "centre_eV": -10.28, "lower_mark_eV": -10.6, "upper_mark_eV": -7.0}, "Te 5p": {"electrons_per_atom": 1.3, "centre_eV": -6.14, "lower_mark_eV": -7.1, "upper_mark_eV": -2.7}, "O 2p": {"electrons_per_atom": 5.1, "centre_eV": -3.32, "lower_mark_eV": -6.6, "upper_mark_eV": -0.7}}, "shares_within_0.3_eV_of_the_valence_band_top_percent": {"O 2p": 69, "Cu 3d": 15, "Ni 3d": 14, "the rest": 2}, "shares_within_0.3_eV_of_the_conduction_band_bottom_percent": {"Cu 3d": 65, "O 2p": 26, "Te 5s": 2, "Te 5p": 1, "Ni 3d": 1, "the rest": 6}, "shares_of_the_highest_filled_state_percent": {"O 2p": 70, "Ni 3d": 16, "Cu 3d": 12, "the rest": 2}, "shares_of_the_lowest_empty_state_percent": {"Cu 3d": 70, "O 2p": 21, "Te 5s": 2, "Te 5p": 1, "the rest": 6}, "other_spins_edge_below_the_valence_band_top_eV": 0.1, "other_spins_edge_above_the_conduction_band_bottom_eV": 0.08, "top_and_bottom_have_opposite_spins": false}, "ground_state": {"method": "r²SCAN+U", "program": "our DFT code", "energy_above_hull_meV_per_atom": 15, "magnetic_order": "ferrimagnetic"}, "notes_on_the_results": {"notes": ["The remaining notes are on the crystal's structure and ground state.", "The electrons with a U may settle in several states, and this is the lowest that a search found in this cell."]}, "run_times": {"this_property": ["Our DFT code, r²SCAN+U single point with density of states (40 atoms, 4×4×4 k-mesh, 9×9×9 k-mesh for the density of states, spin-polarised): 15 min on 16 vCPUs (Intel Xeon)."]}}